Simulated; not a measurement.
{"subject": "GaSb with Sn on 6.25% of the Ga sites (1.1×10²¹ cm⁻³)", "series": ["Dopants on 6.25% of the Ga sites of GaSb (1.1×10²¹ cm⁻³)", "Sn on Ga in GaSb"], "host": {"name": "GaSb", "space_group": "F-43m", "conventional_vectors_ang": {"a": [0.0, 0.0, -6.105], "b": [0.0, 6.105, 0.0], "c": [6.105, 0.0, 0.0]}, "about": "Its lattice was relaxed beforehand in our DFT code, with r²SCAN+rVV10.", "conduction_edge_at": "Γ", "valence_edge_at": "Γ"}, "cell": {"about": "One neutral dopant in a periodic cell with the undoped lattice, so the dopants form an ordered array, all of them substitutional, with no pairs, clusters or compensating defects. It doesn't show whether so much can be dissolved, or how much of it would be active in a real sample. In particular, one neutral dopant can't form a negative DX centre by taking another's electron.", "formula": "Ga15Sb16Sn", "nearest_dopants_apart_ang": 10.6, "vectors_ang": [[-6.105, 6.105, 6.105], [6.105, -6.105, 6.105], [6.105, 6.105, -6.105]]}, "structure": {"method": "r²SCAN in VASP 6.6.1 (our patched build), on a k-mesh of 3×3×3, through Γ, with our own optimiser. PBEsol first relaxed 6 starts with no symmetry in a cell of 64 atoms: the dopant on its site, with its neighbours moved out or in, with a bond broken in either of two ways, and shaken. r²SCAN then relaxed the lowest few there, each with the symmetry that it nearly had, and the best once more with no symmetry and a bond stretched. The lowest, and up to three others that might be lower at this concentration, were then relaxed in this cell. A form with less symmetry is taken only if it's lower by about 0.03 eV. In r²SCAN, a dopant whose valence differs from the replaced atom's began with a moment, and unless one is given lost it, or was lower without it. A hybrid's own relaxation, which wasn't run, might trap a carrier that this leaves free.", "site": "Ga site, beside 4 Sb", "point_group": "-43m", "keeps_the_site's_symmetry": true, "dopant's_move_ang": 0.0, "bonds_ang": ["Sb 2.814", "Sb 2.814", "Sb 2.814", "Sb 2.814"], "the_replaced_atom's_bonds_ang": ["Sb 2.643", "Sb 2.643", "Sb 2.643", "Sb 2.643"], "atoms_near_the_dopant_ang": ["Sn 0.000 0.000 0.000", "Sb 1.625 -1.625 -1.625", "Sb -1.625 -1.625 1.625", "Sb -1.625 1.625 -1.625", "Sb 1.625 1.625 1.625"]}, "lattice_strain": {"method": "r²SCAN in VASP 6.6.1 (our patched build): the doped cell's stress, less the undoped cell's and corrected for the plane waves' cutoff and the forces left on its atoms, over the host's stiffness. This is the strain that would free the cell, to first order, averaged over the dopant's orientations. It includes the free carriers' own effect. The bands below are at the undoped lattice, and the gap's further change is the undoped host's under this strain, in r²SCAN.", "known_error": "Against measured lattices, for 17 dopants in Si, Ge, diamond, GaAs, GaSb and two oxides, the median error in the strain over the dopants' density was 0.25 Å³, or 9%, with every sign right, which passed our check. In those oxides, Nb's in SrTiO₃ was 1% too large, and Sn's in In₂O₃ 37% too small. It has no layered host. ", "mean_linear_strain_percent": 0.71, "linear_strain_over_the_dopants'_density_ang3": 6.46, "gap's_further_change_eV": -0.163}, "bands": {"method": "Each method is a self-consistent run in VASP 6.6.1 (our patched build) on the structure above, with a Gaussian smearing of 0.08 eV and no spin–orbit coupling. Our own script unfolds its orbitals by projecting them on the host's Bloch states. A doped cell's band edge is where most of the weight of the host's edge state has gone, so the dopant's own states may lie in the gap beyond it. Where the dopant splits degenerate states, an edge or valley is the mean of those that fold onto one k-point of the cell. Changes are from the same cell with no dopant, and an edge's own shift is against the mean potential at the cores of the host's atoms beyond the dopant's neighbours. A share on an atom is that of the weight within all the atoms' spheres. Carriers count as free where over half of their orbital (or 35%, if that gives a whole number of them) lies on the host's few states nearest the edge, or nearly all on its nearest dozen, and the edge itself holds some. Two filled orbitals that share one such state evenly count as one. The plane waves reach 430 eV, with the PAW files Ga_d_GW, Sb_GW and Sn_d. The undoped host's Fermi surface for that many carriers comes from fine k-meshes of its primitive cell, in the same method, at 0 K, and gives the rigid bands' values. The unfolded band's shift and slope at 4 pairs of k-points then give the values with the dopant, and those with the same carriers in a uniform background in its place. Those points lie away from the array's Bragg planes, on HSE06's surface for the nearest of 0.5, 1, 2 or 3 carriers in the cell. An ordered array also slows an orbital just by mixing in the host's states that it folds nearby, as a random alloy wouldn't. So the slope is divided by that which the same mixture of up to 14 of the nearest would have in the rigid bands. The Fermi level and the edges keep the array's repulsion between those states, except among nearly level ones, whose mean is taken. The optical mass is ne²/ε₀ωp², with ωp unscreened, so a measured plasma edge lies lower by about √ε∞. It has no enhancement by phonons. None of these functionals has the carriers' dynamical screening, which narrows a real doped crystal's gap, and only the hybrid has part of their exchange. The absorption edge is the lowest vertical transition that the carriers don't block, whether or not it's allowed, with no excitons or band tails. The band that holds no carriers is taken to shift as its edge does. The array folds host states near the conduction edge onto each other, and the dopant's self-consistent potential mixes them. The scattering potential is the root-mean-square matrix element between those that first become nearly level, about 0.17 eV from the edge and 1.03 Å⁻¹ apart, times the cell's volume. Where a second band is nearly level at the same wavevector, the mean includes the element with it too, which may be zero by symmetry. In the Born approximation the rate of scattering between them goes as its square. It isn't a mobility, and says nothing of scattering between other states. It's left out where the dopant mixes them strongly with further levels.", "known_error": "The masses missed our check against measured plasma energies: for 10 pairs of host and dopant, HSE06's median error was 32%, and the meta-GGAs' 19 to 34%. In HSE06, Mo in In₂O₃ got no mass, and counts as a miss. P in Ge was within 1%, Sn in In₂O₃ about 10% too light, C in GaAs 45% too heavy, and Nb in SrTiO₃ 65% too light. Two labs' masses for Al in ZnO themselves differ by a factor of 1.8. The rise of the absorption edge, or of the Fermi level over the valence edge, missed our check: for 10 donors in oxides and GaN, HSE06's was always above the measured one, by a median of 0.24 eV, or 82%, and the meta-GGAs' by 0.23 to 0.29 eV. It had the right order in 39 of the 41 pairs of one lab's samples that differ by over 0.05 eV. The gap's narrowing by carriers missed our check: for Si in β-Ga₂O₃ and Zn in GaAs, HSE06 gave only about 12% of that inferred from measurements, and the meta-GGAs about 5%. In our tests on F in ZnO and Al in Si, a cutoff of 620 eV with finer grids moved the meta-GGAs' change of gap, Fermi level and mass by at most 1%. For Al in 54 atoms of Si, a finer k-mesh moved HSE06's by 3%, 1% and under 1%. The array's shape matters. For 147 dopants in two shapes of cell, scaled to one concentration, r²SCAN's change of gap differed by a median of 0.012 eV (28% of it), and for one in ten by over 0.04 eV, or more than its own size. Between two shapes of cell, for 120 donors and acceptors in r²SCAN, the dopant's effect on the Fermi level differed by a median of 0.006 eV (2% of its depth), and for one in ten by over 0.04 eV (9%). Its effect on the mass differed by under 4% of the mass for nine in ten. ", "HSE06, a screened hybrid": {"k_mesh": "2×2×2, shifted off Γ", "spin": "It was run without spin.", "outcome": "Each dopant gives 1 free electron to the host's conduction band, or 1.1×10²¹ cm⁻³.", "undoped_gap_eV": 0.838, "gap_change_eV": -0.048, "conduction_edge": {"shift_eV": -0.101, "weight_kept_percent": 94, "on_the_dopant_percent": 5.5}, "valence_edge": {"shift_eV": -0.053, "weight_kept_percent": 99, "on_the_dopant_percent": 1.6}, "next_valleys": [{"band": "conduction", "at": "L", "from_the_edge_when_undoped_eV": 0.178, "change_eV": -0.001}, {"band": "conduction", "at": "0.81 of the way from Γ to X", "from_the_edge_when_undoped_eV": 0.527, "change_eV": -0.054}], "free_electrons": {"with_the_dopant": {"fermi_level_above_the_conduction_edge_eV": 0.587, "fermi_level_above_the_valence_edge_eV": 1.376, "absorption_edge's_rise_eV": 0.571, "optical_mass_in_electron_masses": 0.198, "unscreened_plasma_energy_eV": 2.77}, "undoped_in_a_uniform_background": {"gap_change_eV": -0.01, "fermi_level_above_the_conduction_edge_eV": 0.612, "absorption_edge's_rise_eV": 0.635, "optical_mass_in_electron_masses": 0.199, "unscreened_plasma_energy_eV": 2.76}, "undoped_with_rigid_bands": {"fermi_level_above_the_conduction_edge_eV": 0.633, "absorption_edge's_rise_eV": 0.666, "optical_mass_in_electron_masses": 0.201, "unscreened_plasma_energy_eV": 2.74, "states_at_the_fermi_level_per_eV_cm3": 6.3e+21}}, "band_at_the_fermi_surface": {"slope_over_the_undoped_band's": 1.02, "at_each_pair_of_k_points": [1.05, 1.01, 1.01, 1.01], "with_only_the_seven_nearest_put_down_to_the_array": 0.96, "with_the_array's_own_slowing": 0.89, "weight_kept_percent": 84, "on_the_dopant_percent": 9.8, "mostly_in_its_shell": "s", "on_the_replaced_atom_when_undoped_percent": 2.9}, "scattering_potential_for_electrons_eV_ang3": 57.0}, "r²SCAN, a meta-GGA": {"k_mesh": "6×6×6, shifted off Γ", "spin": "It was started with a moment, and lost it.", "outcome": "Each dopant gives 1 free electron to the host's conduction band, or 1.1×10²¹ cm⁻³.", "gap_change_eV": -0.018, "conduction_edge": {"shift_eV": -0.086, "weight_kept_percent": 97, "on_the_dopant_percent": 4.3}, "valence_edge": {"shift_eV": -0.068, "weight_kept_percent": 99, "on_the_dopant_percent": 1.5}, "next_valleys": [{"band": "conduction", "at": "L", "from_the_edge_when_undoped_eV": 0.195, "change_eV": -0.014}, {"band": "conduction", "at": "0.81 of the way from Γ to X", "from_the_edge_when_undoped_eV": 0.559, "change_eV": -0.058}], "free_electrons": {"with_the_dopant": {"fermi_level_above_the_conduction_edge_eV": 0.609, "fermi_level_above_the_valence_edge_eV": 1.096, "absorption_edge's_rise_eV": 0.624, "optical_mass_in_electron_masses": 0.201, "unscreened_plasma_energy_eV": 2.74}, "undoped_in_a_uniform_background": {"gap_change_eV": 0.0, "fermi_level_above_the_conduction_edge_eV": 0.645, "absorption_edge's_rise_eV": 0.677, "optical_mass_in_electron_masses": 0.202, "unscreened_plasma_energy_eV": 2.74}, "undoped_with_rigid_bands": {"fermi_level_above_the_conduction_edge_eV": 0.659, "absorption_edge's_rise_eV": 0.691, "optical_mass_in_electron_masses": 0.203, "unscreened_plasma_energy_eV": 2.73, "states_at_the_fermi_level_per_eV_cm3": 6.5e+21}, "rigid_bands'_change_with_spin_orbit_coupling": {"fermi_level's_depth_eV": -0.006, "optical_mass_percent": 2}}, "band_at_the_fermi_surface": {"slope_over_the_undoped_band's": 1.01, "at_each_pair_of_k_points": [1.03, 1.01, 1.01, 1.0], "with_only_the_seven_nearest_put_down_to_the_array": 0.97, "with_the_array's_own_slowing": 0.92, "weight_kept_percent": 86, "on_the_dopant_percent": 8.4, "mostly_in_its_shell": "s", "on_the_replaced_atom_when_undoped_percent": 2.9}, "scattering_potential_for_electrons_eV_ang3": 48.0}, "TASK, a meta-GGA made for band gaps": {"k_mesh": "6×6×6, shifted off Γ", "spin": "It was started with a moment, and lost it.", "outcome": "Each dopant gives 1 free electron to the host's conduction band, or 1.1×10²¹ cm⁻³.", "gap_change_eV": -0.051, "conduction_edge": {"shift_eV": -0.11, "weight_kept_percent": 94, "on_the_dopant_percent": 5.3}, "valence_edge": {"shift_eV": -0.06, "weight_kept_percent": 99, "on_the_dopant_percent": 1.5}, "next_valleys": [{"band": "conduction", "at": "L", "from_the_edge_when_undoped_eV": 0.225, "change_eV": -0.009}, {"band": "conduction", "at": "0.81 of the way from Γ to X", "from_the_edge_when_undoped_eV": 0.683, "change_eV": -0.109}], "free_electrons": {"with_the_dopant": {"fermi_level_above_the_conduction_edge_eV": 0.612, "fermi_level_above_the_valence_edge_eV": 1.451, "absorption_edge's_rise_eV": 0.613, "optical_mass_in_electron_masses": 0.2, "unscreened_plasma_energy_eV": 2.75}, "undoped_in_a_uniform_background": {"gap_change_eV": -0.012, "fermi_level_above_the_conduction_edge_eV": 0.682, "absorption_edge's_rise_eV": 0.721, "optical_mass_in_electron_masses": 0.201, "unscreened_plasma_energy_eV": 2.75}, "undoped_with_rigid_bands": {"fermi_level_above_the_conduction_edge_eV": 0.7, "absorption_edge's_rise_eV": 0.751, "optical_mass_in_electron_masses": 0.202, "unscreened_plasma_energy_eV": 2.74, "states_at_the_fermi_level_per_eV_cm3": 5.5e+21}}, "band_at_the_fermi_surface": {"slope_over_the_undoped_band's": 1.01, "at_each_pair_of_k_points": [1.11, 1.0, 1.0, 1.0], "with_only_the_seven_nearest_put_down_to_the_array": 0.93, "with_the_array's_own_slowing": 0.82, "weight_kept_percent": 71, "on_the_dopant_percent": 11.0, "mostly_in_its_shell": "s", "on_the_replaced_atom_when_undoped_percent": 2.9}, "scattering_potential_for_electrons_eV_ang3": 68.0}, "LAK, a meta-GGA made for gaps and bonding": {"k_mesh": "6×6×6, shifted off Γ", "spin": "It was started with a moment, and lost it.", "outcome": "Each dopant gives 1 free electron to the host's conduction band, or 1.1×10²¹ cm⁻³.", "gap_change_eV": -0.031, "conduction_edge": {"shift_eV": -0.095, "weight_kept_percent": 96, "on_the_dopant_percent": 4.9}, "valence_edge": {"shift_eV": -0.065, "weight_kept_percent": 99, "on_the_dopant_percent": 1.6}, "next_valleys": [{"band": "conduction", "at": "L", "from_the_edge_when_undoped_eV": 0.132, "change_eV": -0.006}, {"band": "conduction", "at": "0.81 of the way from Γ to X", "from_the_edge_when_undoped_eV": 0.467, "change_eV": -0.044}], "free_electrons": {"with_the_dopant": {"fermi_level_above_the_conduction_edge_eV": 0.531, "fermi_level_above_the_valence_edge_eV": 1.254, "absorption_edge's_rise_eV": 0.531, "optical_mass_in_electron_masses": 0.209, "unscreened_plasma_energy_eV": 2.69}, "undoped_in_a_uniform_background": {"gap_change_eV": -0.008, "fermi_level_above_the_conduction_edge_eV": 0.566, "absorption_edge's_rise_eV": 0.588, "optical_mass_in_electron_masses": 0.209, "unscreened_plasma_energy_eV": 2.69}, "undoped_with_rigid_bands": {"fermi_level_above_the_conduction_edge_eV": 0.571, "absorption_edge's_rise_eV": 0.602, "optical_mass_in_electron_masses": 0.21, "unscreened_plasma_energy_eV": 2.69, "states_at_the_fermi_level_per_eV_cm3": 6.7e+21}}, "band_at_the_fermi_surface": {"slope_over_the_undoped_band's": 1.01, "at_each_pair_of_k_points": [1.03, 1.0, 1.0, 1.0], "with_only_the_seven_nearest_put_down_to_the_array": 0.96, "with_the_array's_own_slowing": 0.91, "weight_kept_percent": 86, "on_the_dopant_percent": 8.7, "mostly_in_its_shell": "s", "on_the_replaced_atom_when_undoped_percent": 2.9}, "scattering_potential_for_electrons_eV_ang3": 46.0}}, "run_times": ["PBEsol relaxation of a doped cell in VASP, 6 runs (64 atoms): 83 to 238 s each on 16 vCPUs (AMD EPYC, Intel Xeon).", "r²SCAN relaxation of a doped cell in VASP, 2 runs (64 atoms): 585 to 5,033 s each on 32 vCPUs (AMD EPYC, Intel Xeon).", "r²SCAN relaxation of a doped cell in VASP, 2 runs (32 atoms): 309 to 462 s each on 16 vCPUs (AMD EPYC, Intel Xeon).", "r²SCAN bands of the doped cell in VASP, 2 runs (32 atoms): 365 to 1,293 s each on 32 vCPUs (AMD EPYC).", "r²SCAN stress of the doped cell in VASP (32 atoms): 1,182 s on 32 vCPUs (Intel Xeon).", "r²SCAN stress of the undoped cell in VASP (32 atoms): 718 s on 16 vCPUs (AMD EPYC).", "r²SCAN bands of the undoped cell in VASP (32 atoms): 610 s on 32 vCPUs (Intel Xeon).", "r²SCAN bands of the undoped cell with carriers in a uniform background in VASP (32 atoms): 526 s on 32 vCPUs (AMD EPYC).", "TASK bands of the doped cell in VASP (32 atoms): 1,233 s on 32 vCPUs (AMD EPYC).", "TASK bands of the undoped cell in VASP (32 atoms): 464 s on 32 vCPUs (AMD EPYC).", "TASK bands of the undoped cell with carriers in a uniform background in VASP (32 atoms): 580 s on 32 vCPUs (Intel Xeon).", "LAK bands of the doped cell in VASP (32 atoms): 1,349 s on 32 vCPUs (AMD EPYC).", "LAK bands of the undoped cell in VASP (32 atoms): 427 s on 32 vCPUs (AMD EPYC).", "LAK bands of the undoped cell with carriers in a uniform background in VASP (32 atoms): 552 s on 32 vCPUs (Intel Xeon).", "HSE06 bands of the doped cell in VASP (32 atoms): 2,145 s on 32 vCPUs (Intel Xeon).", "HSE06 bands of the undoped cell in VASP (32 atoms): 2,069 s on 32 vCPUs (Intel Xeon).", "HSE06 bands of the undoped cell with carriers in a uniform background in VASP (32 atoms): 2,359 s on 32 vCPUs (Intel Xeon)."]}